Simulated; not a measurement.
{"formula": "BeSnSb2", "space_group": "I-42d", "property": "surface energy and band edges", "of": {"face": "(1 0 1)", "terminations": ["Sb, with Be at 0.40 Å beneath it as cut", "Sn, with Sb at 0.68 Å beneath it as cut"]}, "method": {"name": "r²SCAN+rVV10 on a slab, with HSE06 for the band edges that are marked so", "program": "dft", "known_error": "In our tests on ten faces, ionisation energies were on average 0.4 eV off in HSE06 and 0.8 in r²SCAN, and up to 1.1 and 1.7 too low (MgO), and seven faces' affinities 0.3 and 0.4 eV off on average, and up to 0.9 and 1.2; the surface energy is untested."}, "notes": ["The band edges given are the crystal's own.", "The surface stress is rough: in our test on one face of a metal, it went from 0.8 to 1.9 N/m with the mesh and the thickness.", "The cut breaks 7.3 Sn–Sb (2.82 Å) and 2.4 Be–Sb (2.46 Å) bonds per nm², for the two new faces together.", "The slab's two sides differ, so its energy and stress are their means, and any pair of numbers is in the order of the terminations.", "The slab is bare and stoichiometric. A learned potential (PET-OMat) chose its cut and starting positions, from which r²SCAN+rVV10 relaxed it, with its middle held. A reconstruction may have been missed.", "The remaining notes are on the crystal's structure and ground state.", "With spin–orbit coupling a gap in r²SCAN+rVV10 is usually too narrow, so it needn't be nearer the real one than the gap without."], "caution": "Some of these results are doubtful; see the notes after them.", "values": {"mean_surface_energy_J_per_m2": 0.96, "ionisation_energy_eV": [4.8, 4.47], "electron_affinity_eV": [4.57, 4.24], "ionisation_energy_hse06_eV": [4.92, 4.54], "electron_affinity_hse06_eV": [4.36, 3.98], "work_function_eV": [4.99, 4.66], "mean_tensile_surface_stress_averaged_over_directions_N_per_m": 1.4, "outer_atoms_move_out_from_slab_middle_A": [{"Sb": {"least": -0.31, "greatest": 0.01}}, {"Sn": {"least": -0.77, "greatest": -0.13}}]}, "structure": {"cell": {"a": 6.054, "c": 12.141}, "sites": [["Be", "4a", 0, 0, 0], ["Sn", "4b", 0, 0, 0.5], ["Sb", "8d", 0.1978, 0.25, 0.125]], "relaxed_in": "r²SCAN+rVV10", "starting_structure": "a calculated one, made by putting other elements into a structure from the Materials Project or the Crystallography Open Database and relaxing it with the learned potential PET-OMat", "slab": {"atoms": 64, "thickness_A": 21.7, "surface_cell": {"a": 7.43, "b": 11.33, "gamma": 102.7}}}, "ground_state": {"method": "r²SCAN+rVV10", "program": "dft", "energy_above_hull_meV_per_atom": 0, "magnetic_order": "none"}, "notes_on_the_results": {"notes": ["Relaxing forms new Sn–Sn bonds of 3.14 Å, and doubles the face's cell.", "It moves Be atoms by up to 1.5 Å, so the values are of a face that has rearranged, and may no longer end as it was cut.", "The slab has no gap, because its faces have states of their own or charge passes between them. Moments or a larger reconstruction could open a gap and lower the energy.", "In the slab's middle the Fermi level lies 0.2 eV under the crystal's gap. In a thick crystal, charge would pass between the face and the inside and bend the bands, so the ionisation energy and the affinity may be too low by about as much.", "HSE06 was run on a mesh that is coarse for a slab with no gap, so its band edges are less sure.", "The values leave out spin–orbit coupling, which takes the crystal's gap from 0.23 to 0.00 eV, and can move both band edges. If it inverts the bands, the real face may have states that cross the gap.", "Another cut of this face gives 0.89 J/m².", "Another cut of this face gives 0.85 J/m².", "The remaining notes are on the crystal's structure and ground state.", "In r²SCAN+rVV10, a gap as narrow as this crystal's is often half the real one, or less."]}, "run_times": {"this_property": ["The learned potential PET-OMat, first guess at the structure, which DFT may not use (8 atoms): 11 s on 4 vCPUs (AMD EPYC).", "The learned potential PET-OMat, screening and relaxations of candidate slabs, 4 runs (at most 128 atoms): from 49 s (1 face) to 3.6 min (13 faces) on 16 vCPUs, summing to 6.6 min.", "r²SCAN+rVV10 single point, 32 runs: from 15 s (16 atoms, 90 k-points) to 3.6 min (64 atoms, 40 k-points, cell with vacuum) on 16 vCPUs, summing to 37 min.", "r²SCAN+rVV10 single point, 4 runs: from 9 s (8 atoms, 128 k-points) to 38 s (16 atoms, 105 k-points) on 4 vCPUs (AMD EPYC), summing to 93 s.", "r²SCAN+rVV10 relaxation in a fixed cell, 13 runs (cell with vacuum): from 23 s (24 atoms, 9 k-points, 4 steps) to 3.6 min (64 atoms, 20 k-points, 5 steps) on 16 vCPUs, summing to 23 min.", "r²SCAN+rVV10 single point with band energies, 5 runs (cell with vacuum): from 61 s (40 atoms, 16 k-points, bands at 20 k-points) to 3.0 min (64 atoms, 15 k-points, bands at 14 k-points) on 16 vCPUs (AMD EPYC), summing to 10 min.", "r²SCAN+rVV10 single point with band energies (8 atoms, 75 k-points, bands at 1 k-point): 5 s on 4 vCPUs (AMD EPYC).", "HSE06 single point with band energies, 2 runs (8 atoms, 75 k-points): 20 s (bands at 2 k-points) and 21 s (bands at 3 k-points) on 16 vCPUs (AMD EPYC).", "HSE06 single point, 4 runs (cell with vacuum): from 5.3 min (24 atoms, 9 k-points) to 55 min (48 atoms, 6 k-points) on 16 vCPUs (AMD EPYC), summing to 2.4 h.", "HSE06 single point, 2 runs (48 atoms, 6 k-points, cell with vacuum): 36 to 37 min each on 32 vCPUs (AMD EPYC).", "Together these used 98 vCPU-hours.", "These runs were for 8 cuts of its faces together."]}}